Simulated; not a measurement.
{"formula": "CrZn5", "space_group": "Cmmm", "property": "plasma frequency and Fermi velocity", "method": {"name": "r²SCAN", "program": "The DFT code and BoltzTraP2 26.3.1", "known_error": "In our tests on 28 metals, its plasma frequencies missed the measured ones by 13% in the median and were mostly too high, most of all in the magnets Fe and FeSn, at 1.7 and 2.6 times the measured."}, "notes": ["BoltzTraP2 interpolated the bands from 2426 irreducible k-points. The sums over the Fermi surface are at 300 K, without spin–orbit coupling, averaged over magnetic domains. The plasma frequency is Drude's, unscreened. All electrons are taken to have one mean free path λ, which isn't calculated. Correlations that make electrons heavier are left out.", "These are the figures of the magnetic order that is given, and can change much with that order.", "The remaining notes are on the crystal's structure and ground state.", "r²SCAN puts the magnetic metals Cr, Fe and Co too low in energy beside many of their compounds, so one that has been made can seem unstable, most of all where that element is among its competing phases.", "A non-collinear magnetic order, of which none was calculated, may be lower.", "r²SCAN can give a metal moments that are too large, or that the real one lacks, and can choose the wrong order."], "caution": "The crystal's structure or ground state is in some doubt; see the notes after the results.", "values": {"plasma_frequency_eV": 4.73, "rms_fermi_velocity_1e5_m_per_s": 6.07, "resistivity_times_mean_free_path_1e-16_ohm_m2": 14.4, "lowest_plasma_frequency_eV": 4.33, "highest_plasma_frequency_eV": 5.28, "resistivity_times_mean_free_path_along_best_axis_1e-16_ohm_m2": 12.6, "resistivity_times_mean_free_path_along_worst_axis_1e-16_ohm_m2": 15.8}, "structure": {"cell": {"a": 3.792, "b": 11.47, "c": 3.911}, "sites": [["Cr", "2a", 0, 0, 0], ["Zn", "2c", 0.5, 0, 0.5], ["Zn", "4i", 0, 0.3291, 0], ["Zn", "4j", 0, 0.1638, 0.5]], "relaxed_in": "r²SCAN", "starting_structure": "a calculated one from the Alexandria database"}, "ground_state": {"method": "r²SCAN", "program": "dft", "energy_above_hull_meV_per_atom": 53, "magnetic_order": "antiferromagnetic"}, "notes_on_the_results": {"notes": ["The plasma frequency is 5.28 eV along c, 4.54 along a and 4.33 along b, with a root mean square of 4.73. On their own k-mesh, these sums have 0.33 states per eV and atom at the Fermi level.", "The resistivity times λ is 12.6 × 10⁻¹⁶ Ω m² along c, 15.2 along a and 15.8 along b, with a harmonic mean of 14.4.", "The remaining notes are on the crystal's structure and ground state.", "In its magnetic order, a distortion strains the crystal by up to 0.9% and shifts atoms by up to 0.01 Å, which is averaged out in the structure that is given."]}, "run_times": {"this_property": ["r²SCAN single point with band energies, 9 runs (12 atoms, 528 k-points, spin-polarised): from 26 s (bands at 124 k-points) to 48 s (bands at 320 k-points) on 16 vCPUs (AMD EPYC), summing to 6.1 min.", "BoltzTraP2, band interpolation and Boltzmann transport, 4 runs (12 atoms): from 10 s (14 bands, 124 irreducible k-points) to 49 s (16 bands, 2,426 irreducible k-points) on 4 vCPUs (AMD EPYC), summing to 94 s.", "Together these used 1.7 vCPU-hours."]}}